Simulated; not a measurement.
{"formula": "Y5As4P", "space_group": "I4/m", "property": "optical response and colour of a metal", "method": {"name": "r²SCAN", "program": "dft", "known_error": "In our tests on 21 metals, its reflectance near 633 nm missed the measured one by 4 percentage points in the median, but by 19 to 28 in copper, TiN and AuAl₂, and in an earlier test by 38 in VN."}, "notes": ["The spectrum is that of independent particles, without local fields or spin–orbit coupling. The free electrons' damping isn't calculated, but taken as 0.1 eV. The transitions between bands are smeared by 0.1 eV, and their lifetimes, which would smooth peaks and dips, are left out.", "A reflectance is a flat surface's at normal incidence, and the colour is that of its mirror reflection in daylight. They and ε are means over polarisations. The film is free-standing and has that mean ε, and the sunlight is AM1.5G. The sphere is far smaller than the wavelength, and a value for a range is a mean over photon energy.", "The lowest plasmon is taken as the first energy at which ε₁ rises through zero with an ε₂ under 2, or under 5 if that zero is sharp. The strongest peak of energy loss can lie far higher. Over 8 eV ε₁ often grazes zero, so the plasmon can be many eV wide, and another zero could have counted. Its energy hasn't been tested against measurement."], "structure": {"cell": {"a": 9.164, "c": 5.798}, "sites": [["Y", "2a", 0, 0, 0], ["Y", "8h", 0.2037, 0.4013, 0], ["As", "8h", 0.0991, 0.7, 0], ["P", "2b", 0, 0, 0.5]], "relaxed_in": "r²SCAN", "starting_structure": "a calculated one from the Alexandria database"}, "values": {"unscreened_plasma_energy_of_free_electrons_eV": 1.74, "polarisation_of_plasmon_and_onset": "none, as they are those of the mean ε", "lowest_plasmon_eV": 10.87, "interband_onset_eV": null, "reflectance_percent": {"450 nm": 35, "550 nm": 35, "633 nm": 37, "650 nm": 37}, "permittivity_at_633_nm": {"ε1": 8.2, "ε2": 10}, "interband_ε2": {"0.5 eV": 0.7, "0.75 eV": 0.36, "1 eV": 5.6, "1.25 eV": 10, "1.5 eV": 12, "2 eV": 10, "3 eV": 9.4, "5 eV": 9.2}, "colour_CIELAB": {"L*": 66, "a*": 1, "b*": 0, "C*": 2}, "sunlight_absorbed_by_an_opaque_piece_percent": 63, "daylight_through_a_10_nm_film_percent": 40, "width_of_hyperbolic_range_eV": 0.0, "absorption_of_a_small_sphere_in_water_um2_per_um3": {"400 to 700 nm": 12, "700 to 1350 nm": 3.8}, "mean_interband_ε2_from_800_to_2500_nm": 5.8}, "ground_state": {"method": "r²SCAN", "program": "dft", "energy_above_hull_meV_per_atom": 3, "magnetic_order": "none"}, "notes_on_the_results": {"notes": ["The mean ε₁ first rises through zero at 0.46 eV, but with an ε₂ of 4.0 that is too damped to count as a plasmon. With such a loss a zero counts only if its width is under a fifth of its energy, and this one's width is 0.11 eV, which depends on the assumed damping. The lowest zero that is sharp, or has little loss, is the plasmon at 10.87 eV.", "Up to 8 eV, the mean ε₂ of the transitions between bands has a local peak of 13 at 1.6 eV. It is already over 1 at 0.3 eV, the lowest energy that is looked at, so no onset is given. But it falls under 1 higher up. Counting only energies below 5 eV, it stays there longest from 0.46 eV, and that stretch ends at 0.82 eV. A clear window, in which it stays under 1 just above the plasmon, is looked for only where the plasmon lies under 5 eV.", "The absorption of a small sphere of it in water has no strong, clear peak between 0.5 and 5 eV, but rises to 43 μm² per μm³ by 5 eV. The sphere's plasmon needs ε₁ near −3.5 and a small ε₂."]}, "run_times": {"this_property": ["r²SCAN single point with independent-particle optics (10 atoms, 256 k-points, 128-point k-mesh for the optics, 154 bands, k·p interpolation between the k-points): 96 s on 4 vCPUs (AMD EPYC)."]}}